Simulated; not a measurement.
{"material": "amorphous Al₇₉Nb₂₁ oxide", "nominal_atomic_percent": {"Al": 29.15, "Nb": 7.75, "O": 63.1}, "how_its_cells_were_made": "The learned potential PET-MAD-S 1.6 cooled 6 melts of about 103 atoms (starting temperature 2800 to 3400 K) at 61 to 74 K/ps, with its pressure corrected to DFT's, to 45% of their starting temperature, and then to 300 K in a few ps. VASP, in r²SCAN+rVV10 without spin, then relaxed each glass's atoms and volume at 0 K. Springs kept the hot anions from pairing. So fast a quench leaves more disorder than a real glass has, and the composition may really crystallise or unmix.", "cell": "Number 2 of 6. One cell's values scatter about the glass's.", "atoms_in_the_cell": {"Al": 30, "Nb": 8, "O": 65}, "structure": {"method": "A learned potential's quench, last relaxed in r²SCAN+rVV10 by our DFT code.", "cubic_cell_side_angstrom": 10.44, "positions_angstrom": {"Al": [[0.66, 4.33, 8.54], [5.31, 5.17, 4.11], [1.6, 8.86, 5.53], [9.78, 7.89, 6.57], [6.76, 7.78, 5.57], [6.5, 8.0, 2.79], [7.83, 5.49, 1.39], [2.65, 4.89, 2.54], [5.05, 6.81, 8.44], [0.25, 5.87, 3.25], [5.28, 2.15, 7.85], [4.75, 9.76, 7.48], [8.36, 5.7, 4.46], [7.2, 2.75, 6.01], [0.41, 1.83, 9.52], [9.99, 6.87, 9.66], [3.36, 4.81, 6.83], [9.26, 8.67, 3.66], [10.19, 0.53, 2.13], [4.29, 2.76, 4.69], [6.42, 0.19, 0.96], [0.29, 3.98, 5.97], [4.75, 6.06, 1.02], [1.16, 9.72, 10.11], [4.24, 9.52, 4.66], [3.33, 7.58, 2.86], [2.04, 7.2, 8.3], [8.72, 8.59, 0.64], [1.26, 2.81, 3.25], [3.8, 8.9, 10.39]], "Nb": [[7.51, 2.7, 2.73], [3.75, 3.57, 9.88], [3.29, 0.74, 1.97], [8.03, 10.44, 8.29], [7.99, 5.53, 7.48], [2.2, 1.08, 7.02], [7.98, 2.93, 9.62], [9.77, 1.18, 5.5]], "O": [[6.48, 6.46, 4.33], [7.58, 4.54, 5.82], [6.22, 0.34, 7.87], [2.39, 9.74, 1.09], [7.42, 3.77, 0.86], [0.5, 2.25, 7.01], [4.23, 4.66, 5.38], [9.23, 6.95, 8.08], [1.01, 5.98, 9.21], [3.44, 4.75, 0.95], [8.09, 4.67, 2.98], [8.99, 9.46, 6.96], [4.12, 3.7, 7.95], [4.05, 0.73, 3.78], [8.25, 1.35, 6.55], [7.75, 5.01, 9.21], [7.93, 9.11, 9.52], [9.66, 4.43, 7.36], [5.51, 2.26, 6.01], [4.18, 5.89, 2.95], [7.12, 9.06, 1.45], [9.08, 1.93, 2.11], [0.86, 4.33, 2.44], [1.86, 3.14, 9.29], [9.59, 0.15, 3.98], [5.23, 2.57, 9.77], [3.84, 7.56, 1.08], [6.99, 2.98, 7.94], [6.32, 1.35, 2.26], [2.94, 3.35, 3.46], [4.84, 8.54, 8.86], [4.71, 10.28, 0.7], [9.21, 1.4, 8.84], [10.18, 5.24, 4.83], [8.39, 6.94, 5.85], [1.37, 0.49, 8.74], [3.49, 6.43, 7.63], [7.52, 8.69, 4.12], [1.63, 4.63, 6.93], [0.23, 2.72, 4.66], [0.27, 0.69, 0.44], [0.01, 8.29, 4.91], [2.93, 2.27, 5.83], [3.25, 2.18, 0.9], [9.2, 6.85, 3.16], [7.31, 1.2, 10.23], [0.96, 0.08, 5.84], [2.37, 8.54, 9.36], [8.86, 6.68, 0.54], [9.66, 9.26, 2.01], [9.9, 3.46, 9.75], [3.91, 0.93, 8.01], [1.12, 7.87, 6.98], [4.89, 8.54, 3.26], [5.69, 3.52, 3.64], [6.35, 6.71, 7.25], [3.19, 9.77, 6.35], [4.98, 5.63, 9.74], [1.4, 1.15, 2.71], [8.09, 2.36, 4.49], [5.46, 8.98, 5.94], [10.32, 8.51, 10.08], [1.84, 6.53, 2.85], [2.71, 8.62, 4.2], [6.38, 6.48, 1.65]]}}, "density": {"method": "The volume that VASP's r²SCAN+rVV10 gave after the learned potential's quench.", "known_error": "It was 4% from the measured density (root mean square) in 45 oxide glasses and dense films.", "g_per_cm3": 3.78}, "thermal_conductivity": {"method": "Calculated by the harmonic theory of Allen and Feldman, in r²SCAN+rVV10 without spin, by our plane-wave PAW DFT code. That relaxed the cell's atoms again at its volume, to 0.003 eV/Å, and found its force constants by perturbation theory, at 500 eV and Γ. They were interpolated to 4×4×4 wavevectors, with the long-ranged forces of the Born charges. A mode's diffusivity sums its couplings to the others by the heat flux, and we gave that sum's delta function a Gaussian's standard deviation of 1.4 meV, which is four spacings of the lower half of the modes. The modes have Bose–Einstein statistics, and the structure is frozen at every temperature. Anharmonicity, the long free paths of sound waves, any electrons' heat and a film's interfaces are left out.", "known_error": "It usually reads low, and it failed its check on films. For about 55 bulk oxide glasses at room temperature, it gave a median 0.8 of the measured value, and 0.65 to 1.1 for eight in ten. About a quarter of those were measured as diffusivities, which we multiplied by our own heat capacities. For 19 oxide and nitride films the median was 0.8 too, but that range was 0.5 to 1.6, and it predicted the changes between one laboratory's films no better than assuming none. In–Zn and In–Ga–Zn oxides read 0.45 to 0.75, and no oxide of Hf or Zr could be checked. Other temperatures are nearly unchecked, and the cold values can be much lower still, as Si₃N₄'s was at 100 K.", "at_300_k_w_per_m_k": 1.3, "along_x_y_and_z_at_300_k_w_per_m_k": [1.34, 1.28, 1.3], "by_temperature_w_per_m_k": {"100 K": 0.499, "150 K": 0.788, "200 K": 1.01, "250 K": 1.18, "300 K": 1.3, "400 K": 1.46, "500 K": 1.55, "600 K": 1.61}}, "dielectric_response": {"method": "Perturbation theory in r²SCAN+rVV10 by our DFT code, on a shifted 2×2×2 mesh, with the ions' part from the harmonic modes at Γ. One soft mode can dominate that part in a cell.", "known_error": "These weren't themselves checked against measurements. In 356 oxide cells both constants were a median 2% above those of a method in VASP, whose static constant erred by about 25% against measured oxides. That one was 1.6 to 1.8 times too high for five of nine films with much La or Zr, and only 0.4 to 0.6 of the four highest measured constants, those of Nb₂O₅, SrTa₂O₆, LaLuO₃ and a bismuth borate.", "electronic_dielectric_constant": 3.43, "static_dielectric_constant": 12.0, "mean_born_charges_e": {"Al": 2.98, "Nb": 5.24, "O": -2.02}}, "run_times": ["r²SCAN+rVV10 relaxation, perturbation theory with a field and Allen–Feldman sums in our DFT code (103 atoms): 367 s on 16 vCPUs (Intel Xeon)."]}